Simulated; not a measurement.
{"formula": "ScVTe2O8", "space_group": "P2_1/c", "property": "doping limits", "method": {"name": "r²SCAN+rVV10 supercells of the charged native defects, at one k-point, corrected for their size, and set against HSE06's band edges", "program": "VASP 6.6.1, with our DFT code for the band edges and the permittivity, and pydefect 0.10.1 for the correction", "known_error": "Where two crystals' limits differed by 0.75 eV or more, the one with the lower value had reached the higher measured carrier density in 26 of 26 p-type pairs, mostly against three oxides, and 36 of 47 n-type ones, and in wide gaps the limits can be too hopeful by 0.7 eV or more."}, "notes": ["A limit is the Fermi level at which the first of these native defects costs nothing, and says nothing of whether a dopant dissolves or is shallow.", "The remaining notes are on the crystal's structure and ground state.", "In our tests on thirteen oxides of pentavalent V, the gap in r²SCAN was from 13% narrower than the measured one to 30% wider, and more often wider."], "caution": "Some of these results are doubtful; see the notes after them.", "structure": {"cell": {"a": 7.786, "b": 5.072, "c": 17.851, "beta": 112.03}, "sites": [["Sc", "4e", 0.0205, 0.2278, 0.1745], ["V", "4e", 0.2891, 0.2091, 0.4273], ["Te", "4e", 0.2059, 0.6551, 0.0663], ["Te", "4e", 0.3505, 0.7389, 0.2798], ["O", "4e", 0.0309, 0.0986, 0.5708], ["O", "4e", 0.1043, 0.0877, 0.904], ["O", "4e", 0.1152, 0.5641, 0.2521], ["O", "4e", 0.2426, 0.5656, 0.8614], ["O", "4e", 0.2621, 0.0359, 0.2156], ["O", "4e", 0.3424, 0.0926, 0.5295], ["O", "4e", 0.3633, 0.5705, 0.1763], ["O", "4e", 0.46, 0.1262, 0.919]], "relaxed_in": "r²SCAN+rVV10", "starting_structure": "a calculated one from the Materials Project"}, "values": {"host_band_gap_eV": 4.0, "p_type_limit_above_valence_band_eV": null, "n_type_limit_below_conduction_band_eV": 0.63, "growth_for_these_limits": "the best for each doping", "are_only_lower_bounds": true}, "ground_state": {"method": "r²SCAN+rVV10", "program": "our DFT code", "energy_above_hull_meV_per_atom": 0, "magnetic_order": "none"}, "notes_on_the_results": {"notes": ["The limits are from vacancies of Sc, V, Te and O; interstitial Sc, V, Te and O; the antisites O on Sc, O on V, O on Te, Sc on O, V on O, V on Sc, V on Te, Te on O, Te on Sc, Te on V, Sc on V and Sc on Te. Of the sites of O, only three were calculated. Net charges are in brackets, with any spin. With its electrons paired, each is taken at its usual charges, or, if it has none, at growing charges of both signs, up to one that is too great for it, and beyond 4 only as far as its ions' full charges lead. Unpaired electrons are tried where one of those states has a level for them. A listed state needn't be the defect's stable one anywhere in the gap, and at a high charge may include carriers that the host traps beside it. The supercell has 96 atoms, and its images lie 9.3 Å apart. There, at one mean-value k-point, away from Γ, VASP relaxed 212 defect structures with PBEsol, and then, with r²SCAN+rVV10, each defect's best at each charge that it held. A relaxation stops, often at its first step in the second functional, once it is predicted to gain under 4 meV more in the first or 8 meV in the second, and that gain is counted. One that runs out of steps may have up to 50 meV left. The size correction (after Kumagai and Oba) uses a static permittivity of 14 to 26 by axis.", "Aligned by the mean electrostatic potential, HSE06's valence-band top lies 0.52 eV below r²SCAN+rVV10's, and its conduction-band bottom 0.50 eV above r²SCAN+rVV10's, whose gap is 2.97 eV with the supercell's settings. These values leave out spin–orbit coupling, which hardly changes the ground state's gap. HSE06 can make a gap this wide too narrow, and both limits too hopeful. In our tests the limits were up to 0.7 eV too hopeful in main-group oxides and nitrides, and the gaps fell shortest in salts, while those of titanates and a tantalate were about right. The chemical potentials are bounded by the crystal's competing phases, calculated in our DFT code with r²SCAN+rVV10 at 0 K, and by O₂ at 1000 K and 1 bar, with free energies from CODATA and the NIST-JANAF tables. Any lower form of its own formula is ignored.", "p-type limit: not settled, since a calculation gave no energy for V on Sc (2+) and the whole cell rearranged around interstitial Te (6+), which might pin first. The structures that did settle put it at 1.54 eV or more, counted from the valence-band top into the gap. With the Fermi level at that value, Te on Sc (3+) costs nothing. This is with chemical potentials, counted from the elements at 0 K, of −8.53 eV for Sc, −6.17 eV for V, −1.20 eV for Te and −1.10 eV for O, in equilibrium with O₂ gas at 1000 K and 1 bar, solid ScVO₄ from the Materials Project and solid Sc₂TeO₆ from the Materials Project.", "In that growth, with the Fermi level at the valence-band top, the formation energies, in the order in which the donors would pin it, are −4.62 eV for Te on Sc (3+), −2.87 eV for the O vacancy (2+), −2.72 eV for Te on Sc (2+, spin 1/2), −1.27 eV for Te on Sc (+), −7.26 eV for Te on O (6+), −7.91 eV for V on O (7+), −4.44 eV for interstitial Te (4+), −6.60 eV for V on O (6+, spin 1/2), −5.37 eV for Sc on O (5+), −4.94 eV for interstitial V (5+), −4.89 eV for Te on O (5+, spin 1/2), −3.64 eV for Sc on O (4+, spin 1/2), −4.53 eV for V on O (5+, spin 1), −3.51 eV for interstitial V (4+, spin 1/2), −2.53 eV for interstitial Sc (3+), −0.80 eV for Te on V (+), −2.86 eV for Te on O (4+), −2.83 eV for V on O (4+, spin 3/2), −1.72 eV for interstitial Te (3+, spin 1/2), −1.53 eV for Te on O (3+, spin 1/2), −0.81 eV for Sc on O (3+), −0.12 eV for the O vacancy (+, spin 1/2), −0.23 eV for V on O (3+, spin 1), −0.03 eV for V on Te (+), 0.22 eV for interstitial Sc (2+, spin 1/2), 0.97 eV for Te on O (2+), 1.86 eV for Sc on O (2+, spin 1/2), 2.38 eV for V on O (2+, spin 3/2), 3.28 eV for Te on O (+, spin 1/2), 5.83 eV for O on Sc (+), 5.92 eV for V on O (+, spin 1), 6.03 eV for O on V (+) and 6.16 eV for Sc on O (+). For a lower form of O on Sc (+), O on Sc (3+), O on V (3+), O on Te (2+), O on Te (4+) and a lower form of V on O (5+, spin 1) there is only a rough estimate from PBEsol, by which each would pin the Fermi level later. Te on Sc (3+) has 6 O at 1.91 to 1.96 Å, where Sc had 6 O at 2.00 to 2.17 Å.", "n-type limit: 0.63 eV, counted from the conduction-band bottom into the gap. With the Fermi level there, the Te vacancy (4−) costs nothing. This is in the growth that favours n-type doping most, with chemical potentials, counted from the elements at 0 K, of −7.66 eV for Sc, −4.64 eV for V, 0.00 eV for Te and −1.70 eV for O, in equilibrium with elemental Te, solid ScVO₄ from the Materials Project and solid VO₂ from the Materials Project.", "In that growth, with the Fermi level at the conduction-band bottom, the formation energies, in the order in which the acceptors would pin it, are −2.52 eV for the Te vacancy (4−), −1.00 eV for interstitial O (2−), −2.87 eV for O on Sc (6−, spin 1/2), −2.32 eV for O on Sc (5−), −0.93 eV for Sc on V (2−), −2.27 eV for the V vacancy (5−), −1.36 eV for the Sc vacancy (3−), −0.17 eV for Te on V (−), −0.21 eV for the V vacancy (4−, spin 1/2), −0.01 eV for the Te vacancy (3−, spin 1/2), 0.04 eV for O on Sc (4−, spin 1/2), 0.22 eV for O on Te (4−), 1.20 eV for O on V (5−), 0.28 eV for Sc on Te (−), 1.11 eV for O on Sc (3−), 1.55 eV for O on V (4−, spin 1/2), 0.96 eV for the Sc vacancy (2−, spin 1/2), 1.50 eV for O on Te (3−, spin 1/2), 2.96 eV for V on O (4−, spin 1/2), 1.12 eV for interstitial O (−, spin 1/2), 3.45 eV for O on V (3−), 3.48 eV for V on O (3−, spin 2), 2.40 eV for Te on O (2−), 3.16 eV for O on Sc (2−, spin 1/2), 3.93 eV for O on Te (2−), 4.19 eV for Sc on O (2−, spin 3/2), 4.25 eV for V on O (2−, spin 3/2), 4.72 eV for O on V (2−, spin 1/2), 3.24 eV for Te on O (−, spin 1/2), 4.90 eV for V on O (−, spin 1), 5.53 eV for O on Sc (−), 6.26 eV for O on Te (−, spin 1/2), 6.52 eV for Sc on O (−) and 6.96 eV for O on V (−). For a lower form of O on Sc (4−, spin 1/2) and a lower form of Sc on O (−) there is only a rough estimate from PBEsol, by which each would pin the Fermi level later. Around the Te vacancy (4−), its 3 nearest O (at first 1.90 to 1.93 Å away) move about 0.35 Å outwards.", "O on V (7−), O on V (6−), O on Te (6−), O on Te (5−), Sc on O (3−), Te on O (4−) and Te on O (3−) are left out, since each doesn't hold that charge here, and gives electrons to the conduction band or to distant atoms. Whether a defect holds a charge was tested only in PBEsol or r²SCAN, so a state that is left out might be held with the Fermi level between r²SCAN's band edge and HSE06's. One of the runs for each of O on Te (4+), V on O (5+, spin 1), V on O (7+), Te on O (4+), O on Sc (3−), O on V (5−), O on V (7−) and O on Te (4−) gave no usable energy, so a cheaper form may have been missed.", "A self-trapped electron in the perfect crystal, which isn't counted here, costs nothing with the Fermi level 0.67 eV below the conduction-band bottom, so by this method it pins the Fermi level there first."]}, "run_times": {"this_property": ["Our DFT code, r²SCAN single point, 2 runs (48 atoms): 14 s (18 k-points) and 27 s (70 k-points) on 16 vCPUs (AMD EPYC).", "Our DFT code, r²SCAN single point with band energies, 3 runs (48 atoms, 18 k-points): from 30 s (bands at 42 k-points) to 32 s (bands at 33 k-points) on 16 vCPUs (AMD EPYC), summing to 92 s.", "Our DFT code, HSE06 single point with band energies (48 atoms, 8 k-points, bands at 4 k-points): 4.1 min on 16 vCPUs (AMD EPYC).", "Our DFT code, r²SCAN single point with band energies (48 atoms, 32 k-points, bands at 4 k-points): 28 s on 16 vCPUs (Intel Xeon).", "Our DFT code, r²SCAN DFPT Γ-point phonons, permittivity and Born charges with their ground state (48 atoms, 18 k-points, further k-points of its own for the field's response): 5.2 min on 16 vCPUs (Intel Xeon).", "pydefect, finite-size charge corrections, 285 runs: 2 to 5 s each on 4 vCPUs, summing to 14 min.", "Its runs, timed or not, include those on the perfect crystal, and any on an element, but not those behind its hull of competing phases."]}}